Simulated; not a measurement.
{"formula": "BaCa3Pd", "space_group": "I4mm", "property": "electric field gradients and quadrupole couplings", "method": {"name": "r²SCAN+rVV10", "program": "our DFT code", "known_error": "In our tests on 74 crystals, none a known magnet or with a U, 83 quadrupole couplings lay typically 10% from the measured ones, but small ones can be far off, and in four salts with nearly degenerate d orbitals Fe's Mössbauer splittings were mostly 1.6 to 3 times too large."}, "notes": ["The gradients are for atoms at rest. Vzz is the tensor's principal value of largest size. A coupling is the size of eQVzz/h, for the isotope's tabulated quadrupole moment Q (Stone, IAEA, INDC(NDS)-0833, 2021). A site's number counts its element's sites in the structure's order.", "The gradient at Pd is what is left of large parts that cancel. In our repeats of gradients over 0.3 × 10²¹ V/m² that passed our other checks, our DFT code's and VASP's sizes differed by over a quarter at 3 of 36 sites of Pd and 12 of 55 of Pt.", "The gradients are those of the magnetic state, whose order, uneven filling of the orbitals or slight distortion can give a site a gradient or an asymmetry that the structure's symmetry forbids. Where it makes a site's atoms differ, the largest is given. An NQR line leaves out the hyperfine field of that order, which would split it."], "caution": "Some of these results are doubtful; see the notes after them.", "structure": {"cell": {"a": 5.784, "c": 11.698}, "sites": [["Ba", "2a", 0, 0, 0], ["Ca", "2a", 0, 0, 0.5022], ["Ca", "4b", 0, 0.5, 0.2503], ["Pd", "2a", 0, 0, 0.2633]], "relaxed_in": "r²SCAN+rVV10", "starting_structure": "a calculated one from the Open Quantum Materials Database"}, "values": {"sites": {"Ba": {"Vzz_1e21_V_per_m2": -0.87, "asymmetry": 0.0, "Vzz_axis": "along c (towards a neighbouring Pd)", "isotope": "137Ba", "quadrupole_coupling_size_MHz": 4.95, "highest_NQR_line_MHz": 2.48}, "Ca1": {"Vzz_1e21_V_per_m2": -2.29, "asymmetry": 0.0, "isotope": "43Ca", "quadrupole_coupling_size_MHz": 2.26, "highest_NQR_line_MHz": 0.484}, "Ca2": {"Vzz_1e21_V_per_m2": -4.1, "asymmetry": 0.02, "isotope": "43Ca", "quadrupole_coupling_size_MHz": 4.05, "highest_NQR_line_MHz": 0.867}, "Pd": {"Vzz_1e21_V_per_m2": 3.43, "asymmetry": 0.0, "isotope": "105Pd", "quadrupole_coupling_size_MHz": 54.7, "highest_NQR_line_MHz": 16.4}}}, "ground_state": {"method": "r²SCAN+rVV10", "program": "our DFT code", "energy_above_hull_meV_per_atom": 44, "magnetic_order": "ferromagnetic", "kind_of_order_is_decided_in_this_method": false}, "notes_on_the_results": {"notes": ["At Ba, a coarser mesh of k-points changes the gradient by 16%.", "At Ca1, Ca2 and Pd, a coarser mesh of k-points may change the gradient by up to a quarter, or by 0.04 × 10²¹ V/m² where it is small.", "The remaining notes are on the crystal's structure and ground state.", "The magnetic order is undecided, since no order with opposed spins was tried. DFT often gives a metal weak moments that the real one lacks, so this one's may not be real."]}, "run_times": {"this_property": ["Our DFT code, r²SCAN+rVV10 single point with electric field gradients, 2 runs (5 atoms, spin-polarised): 67 s (972 k-points) and 98 s (2,025 k-points) on 16 vCPUs (Intel Xeon)."]}}